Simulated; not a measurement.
{"material": "amorphous SiO₂/largely crystalline HfO₂ with an oxide layer of 75% Al and 25% V", "family": "dipole layers between amorphous silica and largely crystalline hafnia", "design": {"dopant": "V", "codopant": "Al", "share": 75}, "added_cations_1e14_per_cm2": {"Al": 5.44, "V": 1.81}, "method": "Learned potentials made this structure. NEP89 quenched the two films, and PET-MAD relaxed them, and then, with every mass set to 25 u, melted the middle of the stack at 5000 K, held it at 3200 K for 4.5 ps, cooled it to 1400 K in 9 ps and then to 100 K, and relaxed it. r²SCAN at 500 eV (PAW, Γ point, dipole correction) then relaxed it for up to 12 steps, towards 0.12 eV/Å. Atoms tagged 0 stayed where the potentials put them, and those tagged 2 moved as one body. The undoped stacks' and crystalline oxides' values were calculated beforehand in the DFT code, with the same PAW files. A threshold shift is the vacuum step of a blank, which is the same stack with a layer of HfO₂, less this stack's.", "check_against_measurements": "This method missed its check: for six elements, differences between mean shifts were 0.32 V off, where 0.25 was allowed and predicting no change gives 0.44. That supports a large change's direction, and not its size. The other quantities are unchecked. Measured with Al alone, in other stacks: +40 mV for each 10¹⁴/cm² (Suarez-Segovia et al., IEEE Electron Device Letters), and +0.12 V for 0.56 nm of its oxide (Zheng et al., IEEE Transactions on Electron Devices, 2022). No measured shift was compared for V.", "limits": "There is no silicon channel, gate metal or fixed charge, and the layer was put at the interface by hand. The potentials have no explicit long-range electrostatics. PET-MAD's energies favour large dipoles more than r²SCAN's do, so it probably exaggerates differences between layers. The slab's free faces can set its gap. The melt's height is fixed by an assumed volume for each oxide, which the added thickness mostly repeats.", "note": "This is one small glass. Its step scatters from glass to glass by 0.6 to 1.2 V, depending on the layer, so only the mean of many is a prediction. A state's shares are as the DFT code divides it among the atoms, and another division would give other shares.", "zero_of_the_shifts": "The blank only adds HfO₂ to HfO₂, which should shift nothing, yet its vacuum step lies 0.26 ± 0.05 V from that of the stack with no layer, for an unknown cause. So the zero of these shifts is unsure by about that much, and those from the blank were mostly more negative than the measured ones.", "threshold_shift_of_all_cells_V": {"mean": 0.284, "standard_error": 0.077, "cells": 127, "mean_from_the_stack_with_no_layer": 0.555}, "r2SCAN": {"vacuum_step_hafnia_less_silica_eV": -1.246, "slab_gap_eV": 2.166, "highest_filled_state_shares": {"Si": 0.0, "O": 0.96, "Hf": 0.04, "Al": 0.0, "V": 0.0}, "lowest_empty_state_shares": {"Si": 0.0, "O": 0.25, "Hf": 0.02, "Al": 0.01, "V": 0.71}, "threshold_shift_V": -0.158, "largest_force_left_eV_per_angstrom": 0.076, "dopants": {"Al": {"effective_coordination_number": 4.11, "oxygen_bond_angstrom": 1.804, "share_of_its_oxygens_on_Si": 0.4, "share_of_its_oxygens_on_Hf": 0.55}, "V": {"effective_coordination_number": 4.31, "oxygen_bond_angstrom": 1.745, "share_of_its_oxygens_on_Si": 0.0, "share_of_its_oxygens_on_Hf": 0.89}}, "Si_O_Si_bridges": 43, "oxygens_on_one_Si": 10, "O_O_bonds": 0}, "structure_from_the_learned_potentials": {"cell_angstrom": [10.5, 10.5, 29.0], "elements": "Si O Si O O Si Si O Si O O O O Si O Si O O O O Si O Si O O Si Si Si O O O O Si O O Si O O O Si O O O Si O Si O O O O O O O Si Si O O O O O O O Si Si Si O Si O O Si O O O Hf O O O Hf Hf O Hf O O O O O O O O O O Hf O O O Hf O O O Hf O O O O O Hf O O O Hf O Hf O Hf Hf O Hf O O O O O Hf Hf O Hf Hf O O O Hf O Hf Hf O O Hf O O O Hf O Hf Hf O O O Al O O O O O Al O Al O Al Al O Al O V O O V", "tags": "0000110001101111111110100001111010101101010011010100110011100000000011001221112122121221222111111121221122212212212212111222111122122112212221111111111111111111111111", "positions_angstrom": [[4.75, 7.036, 8.813], [2.42, 5.132, 6.067], [0.911, 1.338, 6.332], [9.968, 1.146, 5.563], [7.248, 2.89, 12.48], [7.199, 5.558, 9.467], [4.015, 5.354, 6.444], [6.361, 6.863, 9.023], [9.177, 10.267, 5.996], [10.114, 8.081, 9.871], [6.293, 0.426, 12.46], [8.077, 5.046, 8.165], [1.952, 3.363, 13.481], [3.219, 0.844, 10.453], [6.067, 4.497, 9.92], [10.078, 8.223, 11.514], [1.123, 4.035, 10.856], [8.583, 8.035, 12.116], [4.271, 0.989, 9.228], [2.163, 8.553, 9.798], [1.965, 4.705, 9.601], [4.184, 5.686, 8.053], [3.317, 8.501, 10.926], [8.884, 2.545, 8.278], [4.571, 6.675, 5.656], [6.017, 2.934, 6.42], [1.333, 4.062, 6.66], [6.546, 1.725, 11.567], [0.651, 7.219, 12.126], [6.203, 6.949, 12.767], [3.793, 10.004, 11.187], [9.097, 10.41, 7.636], [1.572, 2.898, 11.946], [2.568, 8.235, 5.676], [3.472, 4.579, 10.269], [8.727, 3.839, 7.304], [0.062, 9.727, 11.925], [6.915, 1.2, 10.035], [7.56, 3.459, 6.215], [9.506, 5.616, 14.698], [10.188, 4.301, 6.667], [5.151, 2.514, 11.188], [1.618, 2.688, 5.826], [0.97, 7.788, 9.028], [1.424, 6.195, 9.231], [0.329, 0.554, 11.081], [4.386, 8.223, 7.752], [0.39, 1.81, 12.102], [6.209, 0.022, 7.671], [9.611, 0.78, 10.059], [0.701, 8.116, 7.494], [10.209, 9.089, 5.475], [1.653, 0.495, 10.136], [4.875, 4.068, 10.904], [6.171, 10.5, 6.041], [0.667, 1.459, 7.931], [7.963, 5.898, 10.855], [4.983, 4.718, 12.45], [4.324, 7.382, 10.307], [5.818, 1.536, 5.58], [7.659, 10.104, 5.466], [1.819, 3.884, 8.182], [4.148, 8.184, 6.13], [5.887, 1.155, 8.781], [1.2, 8.951, 6.19], [4.926, 4.071, 6.027], [9.696, 1.158, 8.522], [5.078, 9.391, 5.54], [8.549, 5.724, 13.396], [7.736, 6.66, 12.298], [1.77, 10.483, 6.201], [5.759, 2.565, 7.99], [10.074, 9.02, 17.246], [4.381, 2.49, 23.11], [0.38, 9.493, 21.522], [4.429, 9.788, 17.671], [3.974, 2.762, 16.954], [2.917, 0.678, 18.267], [7.046, 7.739, 22.007], [6.989, 4.139, 19.945], [4.383, 5.988, 23.109], [3.237, 0.74, 23.532], [6.251, 1.167, 17.52], [5.68, 7.738, 23.48], [9.017, 2.985, 17.881], [0.382, 5.992, 21.521], [5.631, 9.492, 21.523], [6.514, 4.516, 15.211], [0.428, 4.239, 23.476], [8.156, 2.489, 21.718], [8.159, 5.99, 21.716], [8.006, 4.677, 17.031], [4.364, 7.243, 19.144], [5.864, 10.041, 15.279], [4.255, 4.117, 19.372], [0.406, 6.088, 19.421], [1.676, 3.914, 16.083], [7.184, 9.01, 17.585], [8.487, 4.24, 23.529], [5.506, 5.679, 19.234], [5.628, 2.491, 21.523], [3.239, 7.74, 23.531], [1.756, 0.316, 19.843], [1.626, 7.759, 19.903], [0.377, 2.488, 21.519], [9.632, 2.488, 23.106], [3.236, 4.24, 23.534], [5.341, 2.222, 14.449], [5.678, 4.239, 23.479], [9.635, 9.489, 23.11], [9.709, 0.521, 19.245], [9.632, 5.988, 23.107], [0.43, 0.741, 23.479], [0.099, 2.687, 16.57], [1.796, 4.24, 22.006], [2.909, 9.491, 21.719], [2.612, 4.139, 18.144], [5.631, 5.989, 21.522], [4.357, 5.392, 17.147], [10.407, 1.019, 15.65], [1.438, 4.387, 19.823], [8.489, 0.742, 23.534], [4.383, 9.49, 23.108], [7.046, 0.74, 22.008], [1.462, 2.392, 18.081], [0.337, 9.419, 19.313], [0.966, 9.822, 15.992], [7.299, 1.262, 19.884], [2.906, 2.491, 21.721], [2.91, 5.989, 21.72], [5.772, 2.45, 19.228], [5.679, 0.741, 23.481], [1.795, 0.739, 22.004], [3.251, 2.081, 14.883], [1.941, 6.158, 17.995], [8.158, 9.49, 21.726], [1.797, 7.74, 22.005], [4.209, 1.369, 19.484], [8.488, 7.737, 23.533], [0.43, 7.741, 23.478], [7.045, 4.24, 22.005], [9.537, 5.548, 18.116], [8.597, 7.662, 17.629], [9.053, 2.182, 19.743], [1.992, 9.175, 17.838], [7.036, 6.253, 17.99], [3.597, 0.552, 13.809], [5.351, 0.475, 13.892], [3.911, 4.142, 14.886], [8.77, 6.526, 15.866], [3.264, 7.815, 12.396], [6.299, 3.712, 17.575], [2.886, 2.133, 11.404], [4.493, 6.479, 12.886], [2.442, 0.752, 16.205], [2.815, 7.675, 18.53], [3.045, 6.184, 13.982], [6.138, 3.627, 13.644], [2.112, 4.812, 14.592], [0.596, 5.848, 14.413], [1.726, 7.34, 13.482], [1.356, 8.606, 14.606], [5.003, 4.125, 16.259], [9.514, 7.778, 19.465], [9.387, 4.128, 15.48], [5.951, 10.116, 17.006]]}, "structure_after_r2SCAN": {"cell_angstrom": [10.5, 10.5, 29.0], "elements": "Si O Si O O Si Si O Si O O O O Si O Si O O O O Si O Si O O Si Si Si O O O O Si O O Si O O O Si O O O Si O Si O O O O O O O Si Si O O O O O O O Si Si Si O Si O O Si O O O Hf O O O Hf Hf O Hf O O O O O O O O O O Hf O O O Hf O O O Hf O O O O O Hf O O O Hf O Hf O Hf Hf O Hf O O O O O Hf Hf O Hf Hf O O O Hf O Hf Hf O O Hf O O O Hf O Hf Hf O O O Al O O O O O Al O Al O Al Al O Al O V O O V", "tags": "0000110001101111111110100001111010101101010011010100110011100000000011001221112122121221222111111121221122212212212212111222111122122112212221111111111111111111111111", "positions_angstrom": [[4.75, 7.036, 8.813], [2.42, 5.132, 6.067], [0.911, 1.338, 6.332], [9.968, 1.146, 5.563], [7.311, 2.91, 12.401], [7.196, 5.554, 9.453], [4.015, 5.354, 6.444], [6.361, 6.863, 9.023], [9.177, 10.267, 5.996], [10.106, 8.074, 9.854], [6.417, 0.416, 12.4], [8.077, 5.046, 8.165], [1.952, 3.296, 13.444], [3.226, 0.807, 10.446], [6.064, 4.485, 9.89], [10.091, 8.185, 11.497], [1.121, 4.004, 10.835], [8.605, 8.009, 12.119], [4.286, 0.971, 9.236], [2.167, 8.544, 9.798], [1.964, 4.701, 9.595], [4.184, 5.686, 8.053], [3.318, 8.476, 10.928], [8.884, 2.545, 8.278], [4.571, 6.675, 5.656], [6.017, 2.934, 6.42], [1.333, 4.062, 6.66], [6.602, 1.732, 11.522], [0.667, 7.159, 12.064], [6.224, 6.924, 12.754], [3.805, 9.975, 11.184], [9.097, 10.41, 7.636], [1.567, 2.859, 11.911], [2.568, 8.235, 5.676], [3.471, 4.559, 10.271], [8.727, 3.839, 7.304], [0.084, 9.685, 11.908], [6.951, 1.223, 9.991], [7.56, 3.459, 6.215], [9.546, 5.547, 14.617], [10.188, 4.301, 6.667], [5.174, 2.498, 11.191], [1.618, 2.688, 5.826], [0.97, 7.788, 9.028], [1.426, 6.191, 9.232], [0.336, 0.51, 11.061], [4.386, 8.223, 7.752], [0.399, 1.763, 12.083], [6.209, 0.022, 7.671], [9.616, 0.758, 10.053], [0.701, 8.116, 7.494], [10.209, 9.089, 5.475], [1.661, 0.469, 10.119], [4.885, 4.05, 10.88], [6.171, 10.5, 6.041], [0.667, 1.459, 7.931], [7.97, 5.887, 10.829], [5.016, 4.703, 12.416], [4.317, 7.355, 10.307], [5.818, 1.536, 5.58], [7.659, 10.104, 5.466], [1.819, 3.884, 8.182], [4.148, 8.184, 6.13], [5.887, 1.155, 8.781], [1.2, 8.951, 6.19], [4.926, 4.071, 6.027], [9.696, 1.158, 8.522], [5.078, 9.391, 5.54], [8.581, 5.665, 13.325], [7.755, 6.635, 12.275], [1.77, 10.483, 6.201], [5.759, 2.565, 7.99], [10.036, 8.94, 17.138], [4.398, 2.431, 22.956], [0.398, 9.435, 21.368], [4.408, 9.734, 17.44], [3.991, 2.658, 16.836], [2.913, 0.619, 18.106], [7.064, 7.681, 21.854], [7.019, 4.069, 19.786], [4.4, 5.93, 22.955], [3.255, 0.682, 23.378], [6.289, 1.071, 17.407], [5.697, 7.68, 23.326], [9.053, 2.92, 17.748], [0.4, 5.933, 21.368], [5.648, 9.434, 21.37], [6.534, 4.494, 15.111], [0.445, 4.181, 23.323], [8.174, 2.431, 21.565], [8.176, 5.932, 21.563], [8.029, 4.591, 16.919], [4.358, 7.172, 18.976], [6.068, 9.932, 15.183], [4.282, 4.045, 19.227], [0.432, 6.033, 19.28], [1.691, 3.884, 16.02], [7.154, 8.903, 17.596], [8.504, 4.181, 23.376], [5.508, 5.621, 19.103], [5.645, 2.432, 21.369], [3.256, 7.682, 23.377], [1.773, 0.241, 19.69], [1.65, 7.708, 19.748], [0.395, 2.43, 21.365], [9.649, 2.43, 22.952], [3.253, 4.182, 23.381], [5.451, 2.176, 14.4], [5.695, 4.18, 23.325], [9.652, 9.43, 22.956], [9.742, 0.486, 19.096], [9.649, 5.93, 22.953], [0.448, 0.682, 23.325], [0.12, 2.589, 16.45], [1.813, 4.182, 21.852], [2.926, 9.432, 21.566], [2.622, 4.072, 18.009], [5.648, 5.931, 21.368], [4.382, 5.295, 17.008], [10.276, 0.917, 15.592], [1.45, 4.33, 19.68], [8.506, 0.683, 23.38], [4.4, 9.432, 22.955], [7.063, 0.681, 21.854], [1.479, 2.323, 17.972], [0.335, 9.363, 19.18], [0.898, 9.76, 15.876], [7.319, 1.194, 19.744], [2.923, 2.432, 21.567], [2.927, 5.93, 21.566], [5.779, 2.362, 19.085], [5.696, 0.683, 23.327], [1.812, 0.681, 21.851], [3.316, 1.991, 14.766], [1.954, 6.099, 17.842], [8.175, 9.432, 21.572], [1.814, 7.681, 21.852], [4.222, 1.273, 19.324], [8.506, 7.679, 23.38], [0.447, 7.683, 23.324], [7.062, 4.181, 21.852], [9.532, 5.479, 18.028], [8.594, 7.572, 17.548], [9.063, 2.135, 19.602], [1.975, 9.12, 17.672], [7.034, 6.158, 17.859], [3.765, 0.441, 13.775], [5.519, 0.428, 13.858], [3.933, 4.045, 14.765], [8.809, 6.456, 15.777], [3.265, 7.779, 12.389], [6.324, 3.599, 17.421], [2.897, 2.097, 11.398], [4.518, 6.454, 12.866], [2.339, 0.746, 16.04], [2.815, 7.621, 18.362], [3.079, 6.133, 13.951], [6.186, 3.599, 13.567], [2.16, 4.746, 14.54], [0.636, 5.784, 14.327], [1.729, 7.255, 13.434], [1.322, 8.544, 14.509], [5.037, 4.025, 16.142], [9.528, 7.708, 19.362], [9.424, 4.055, 15.366], [5.996, 10.016, 16.907]]}, "run_times": ["melt and quench of 2 cells with the learned potential PET-MAD, 64 runs (166 atoms): 2,394 to 5,449 s each on 4 vCPUs (AMD EPYC, Intel Xeon).", "r²SCAN relaxation, 128 runs (166 atoms): 111 to 646 s each on 16 vCPUs (AMD EPYC, Intel Xeon).", "HSE06 single point, 4 runs (166 atoms): 408 to 1,117 s each on 16 vCPUs (AMD EPYC, Intel Xeon)."]}